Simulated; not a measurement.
{"material": "Co(0001) on GaN(10−10) (wurtzite structure)", "family": "metal films on covalent crystals", "design": {"metal": "Co(0001)", "substrate": "GaN(10-10)"}, "interface": "Co(0001) on GaN(10−10) (wurtzite structure)", "metal_structure": "hcp", "model": "A clean film on a clean face, at 0 K. It is strained to a common cell with at least six of its atoms to a layer, and never to a smaller one or a multiple of that, even where the two lattices match, so it usually meets the face at many different sites. The work of adhesion is the work to part them, or twice the metal's surface energy if that is less. The contact angle follows from it by the Young–Dupré equation.", "method": "r²SCAN+rVV10 with PAW at 450 eV, in the DFT code. The learned potential PET-MAD searched for the face's reconstruction and the film's placing, and DFT relaxed the lowest that it found, with the ceramic's lower half held and the film's outer layers rigid. There is no dipole correction. Each material's crystal and surface energy, and an insulator's band edges, were calculated once beforehand, and aren't among this design's timed runs.", "check_against_measurements": {"summary": "This method failed its check. The work of adhesion was compared with published wetting, mostly read at second hand. Nearly all is of liquid drops, whose works were divided by 0.78, the median ratio of the liquids' measured tensions to the calculated surface energies. On 27 pairs, changes were 0.65 J/m² off, where 0.45 was allowed and predicting none gives 0.61, and the values were 0.7 J/m² too high on average, perhaps because the measured faces were oxidised. Changes of metal on one crystal were 0.44 off, against 0.70, and changes of crystal 0.92, against 0.36. The angle was not scored, and the height and the barrier are unchecked. Only six of the listed crystals were compared, and no film of Sb, Bi or a compound.", "properties": {}}, "warnings": ["The pair was screened for reactions by a potential with no spin, which can miss this metal's."], "work_of_adhesion_J_per_m2": 2.28, "work_to_part_J_per_m2": 2.28, "work_to_part_before_sides_relax_J_per_m2": 3.11, "work_to_part_by_PET_MAD_J_per_m2": 2.45, "given_back_as_sides_relax_J_per_m2": {"film": 0.2, "ceramic": 0.63}, "contact_angle_degrees": 96, "metal_surface_energy_J_per_m2": 2.55, "ceramic_surface_energy_mean_of_both_faces_J_per_m2": 2.07, "first_layer_above_highest_ceramic_atom_angstrom": 1.92, "first_layer_to_nearest_ceramic_atom": {"Co–Ga": {"least_angstrom": 2.37, "mean_angstrom": 2.66, "film_atoms": 16, "film_atoms_near_the_least": 12, "near_means_within_angstrom": 0.35}, "Co–N": {"least_angstrom": 1.94, "mean_angstrom": 2.63, "film_atoms": 16, "film_atoms_near_the_least": 5, "near_means_within_angstrom": 0.35}}, "in_the_top_angstrom_of_a_cell_of_the_bare_face": "2 N and 2 Ga", "area_angstrom2": 82.1, "film_principal_strains": [0.0172, -0.0405], "angle_as_laid_between_film_shortest_in_plane_bond_and_face_shortest_repeat_degrees": 7.7, "k_mesh": [4, 3, 1], "electron_barrier_with_HSE06_edges_eV": 1.35, "ceramic_HSE06_gap_on_its_mesh_eV": 3.25, "barrier_range_over_the_middle_atoms_eV": 0.51, "barrier_definition": "The bulk's HSE06 conduction edge, lined up on the electrostatic potential at the slab's middle atoms, less the slab's r²SCAN+rVV10 Fermi level. The range is the span of those atoms' line-ups. That span is between single sites of a thin, relaxed slab, and isn't the mean's error. In 173 test designs the innermost atoms alone moved the mean by at most about 0.25 eV.", "bulk_HSE06_and_r2SCAN_edges_seconds_on_16_CPUs": 12, "structure_relaxed_by_PET_MAD": {"cell_angstrom": [[-6.352, 5.173, 0.0], [-3.176, -10.345, 0.0], [0.0, 0.0, 25.291]], "elements": ["Ga", "Ga", "Ga", "Ga", "Ga", "N", "N", "N", "N", "N", "Ga", "Ga", "Ga", "Ga", "Ga", "N", "N", "N", "N", "N", "Ga", "Ga", "Ga", "Ga", "Ga", "N", "N", "N", "N", "N", "Ga", "Ga", "Ga", "Ga", "Ga", "N", "N", "N", "N", "N", "Ga", "Ga", "Ga", "Ga", "Ga", "N", "N", "N", "N", "N", "Ga", "Ga", "Ga", "Ga", "Ga", "N", "N", "N", "N", "N", "Co", "Co", "Co", "Co", "Co", "Co", "Co", "Co", "Co", "Co", "Co", "Co", "Co", "Co", "Co", "Co", "Co", "Co", "Co", "Co", "Co", "Co", "Co", "Co", "Co", "Co", "Co", "Co", "Co", "Co", "Co", "Co", "Co", "Co", "Co", "Co", "Co", "Co", "Co", "Co", "Co", "Co", "Co", "Co", "Co", "Co", "Co", "Co", "Co", "Co", "Co", "Co", "Co", "Co", "Co", "Co", "Co", "Co", "Co", "Co", "Co", "Co", "Co", "Co"], "positions_angstrom": [[-6.354, -5.014, 5.717], [-6.354, 0.158, 5.717], [-3.177, -5.014, 5.717], [-3.177, 0.158, 5.717], [-3.177, -10.187, 5.717], [-6.354, -3.22, 5.5], [-6.354, 1.953, 5.5], [-3.178, -3.22, 5.5], [-3.178, 1.953, 5.5], [-3.178, -8.393, 5.5], [-4.766, -2.602, 6.298], [-4.766, 2.57, 6.298], [-1.59, -2.602, 6.298], [-4.766, -7.775, 6.298], [-7.942, -2.602, 6.298], [-4.765, -0.661, 6.34], [-7.942, -5.833, 6.34], [-1.589, -0.661, 6.34], [-4.765, -5.833, 6.34], [-7.942, -0.661, 6.34], [-4.764, -5.164, 8.232], [-4.764, 0.008, 8.232], [-1.588, -5.164, 8.232], [-1.588, 0.008, 8.232], [-7.941, -5.164, 8.232], [-4.764, -3.215, 8.232], [-4.764, 1.957, 8.232], [-1.588, -3.215, 8.232], [-4.764, -8.388, 8.232], [-7.941, -3.215, 8.232], [-6.352, -2.597, 9.099], [-6.354, 2.596, 9.092], [-3.175, -2.596, 9.112], [-6.352, -7.762, 9.095], [-3.175, -7.755, 9.09], [-6.354, -0.645, 9.093], [-6.355, 4.541, 9.185], [-3.16, -0.641, 9.16], [-6.35, -5.812, 9.19], [-3.196, -5.802, 9.17], [-6.355, -5.18, 11.077], [-6.37, 0.01, 10.936], [-3.181, -5.16, 11.056], [-3.19, -0.016, 11.031], [-6.333, 5.161, 11.068], [-6.358, -3.258, 10.914], [-6.359, 1.971, 10.918], [-3.176, -3.215, 10.95], [-3.17, 1.931, 10.915], [-3.169, -8.418, 10.896], [-4.804, -2.594, 11.855], [-4.763, 2.428, 11.893], [-1.572, -2.705, 11.938], [-4.736, -7.904, 11.848], [-7.939, -2.615, 11.856], [-4.813, -0.65, 11.822], [-7.928, -5.756, 12.106], [-1.576, -0.524, 12.219], [-4.802, -5.793, 12.236], [-7.921, -0.653, 11.831], [-6.866, 3.845, 13.881], [-3.626, 1.308, 13.947], [-2.803, -0.989, 13.875], [-2.032, -3.301, 14.094], [-6.01, 1.602, 13.95], [-5.16, -0.643, 13.73], [-4.372, -2.941, 14.098], [-3.652, -5.204, 13.86], [-2.81, -7.502, 14.014], [-7.654, -0.375, 13.724], [-6.75, -2.611, 14.004], [-5.934, -4.834, 13.897], [-5.177, -7.066, 13.922], [-1.279, 0.884, 13.768], [-8.331, -4.552, 13.715], [-4.443, 3.612, 13.859], [-1.546, -0.428, 15.866], [-4.696, 2.158, 15.82], [-3.935, -0.115, 15.797], [-3.091, -2.334, 15.902], [-7.054, 2.493, 15.865], [-6.324, 0.191, 15.779], [-5.487, -2.014, 15.868], [-4.73, -4.352, 15.88], [-3.916, -6.583, 15.874], [-2.36, -4.709, 15.845], [-7.864, -1.725, 15.84], [-7.116, -4.024, 15.797], [-6.322, -6.264, 15.844], [-2.295, 1.837, 15.788], [-3.134, -8.893, 15.786], [-5.522, 4.412, 15.821], [-6.805, 3.851, 17.788], [-3.628, 1.265, 17.788], [-2.834, -0.998, 17.788], [-2.04, -3.261, 17.788], [-6.011, 1.588, 17.788], [-5.217, -0.675, 17.788], [-4.422, -2.938, 17.788], [-3.628, -5.201, 17.788], [-2.834, -7.464, 17.788], [-7.599, -0.352, 17.788], [-6.805, -2.614, 17.788], [-6.011, -4.878, 17.788], [-5.217, -7.141, 17.788], [-1.246, 0.942, 17.788], [-8.393, -4.554, 17.788], [-4.422, 3.528, 17.788], [-1.511, -0.459, 19.791], [-4.687, 2.127, 19.791], [-3.893, -0.136, 19.791], [-3.099, -2.399, 19.791], [-7.069, 2.45, 19.791], [-6.275, 0.187, 19.791], [-5.481, -2.076, 19.791], [-4.687, -4.339, 19.791], [-3.893, -6.602, 19.791], [-2.305, -4.662, 19.791], [-7.864, -1.752, 19.791], [-7.069, -4.015, 19.791], [-6.275, -6.278, 19.791], [-2.305, 1.804, 19.791], [-3.099, -8.865, 19.791], [-5.481, 4.39, 19.791]]}, "structure_relaxed_by_DFT": {"cell_angstrom": [[-6.352, 5.173, 0.0], [-3.176, -10.345, 0.0], [0.0, 0.0, 25.291]], "elements": ["Ga", "Ga", "Ga", "Ga", "Ga", "N", "N", "N", "N", "N", "Ga", "Ga", "Ga", "Ga", "Ga", "N", "N", "N", "N", "N", "Ga", "Ga", "Ga", "Ga", "Ga", "N", "N", "N", "N", "N", "Ga", "Ga", "Ga", "Ga", "Ga", "N", "N", "N", "N", "N", "Ga", "Ga", "Ga", "Ga", "Ga", "N", "N", "N", "N", "N", "Ga", "Ga", "Ga", "Ga", "Ga", "N", "N", "N", "N", "N", "Co", "Co", "Co", "Co", "Co", "Co", "Co", "Co", "Co", "Co", "Co", "Co", "Co", "Co", "Co", "Co", "Co", "Co", "Co", "Co", "Co", "Co", "Co", "Co", "Co", "Co", "Co", "Co", "Co", "Co", "Co", "Co", "Co", "Co", "Co", "Co", "Co", "Co", "Co", "Co", "Co", "Co", "Co", "Co", "Co", "Co", "Co", "Co", "Co", "Co", "Co", "Co", "Co", "Co", "Co", "Co", "Co", "Co", "Co", "Co", "Co", "Co", "Co", "Co"], "positions_angstrom": [[-6.354, -5.014, 5.717], [-6.354, 0.158, 5.717], [-3.177, -5.014, 5.717], [-3.177, 0.158, 5.717], [-3.177, -10.187, 5.717], [-6.354, -3.22, 5.5], [-6.354, 1.953, 5.5], [-3.178, -3.22, 5.5], [-3.178, 1.953, 5.5], [-3.178, -8.393, 5.5], [-4.766, -2.602, 6.298], [-4.766, 2.57, 6.298], [-1.59, -2.602, 6.298], [-4.766, -7.775, 6.298], [-7.942, -2.602, 6.298], [-4.765, -0.661, 6.34], [-7.942, -5.833, 6.34], [-1.589, -0.661, 6.34], [-4.765, -5.833, 6.34], [-7.942, -0.661, 6.34], [-4.764, -5.164, 8.232], [-4.764, 0.008, 8.232], [-1.588, -5.164, 8.232], [-1.588, 0.008, 8.232], [-7.941, -5.164, 8.232], [-4.764, -3.215, 8.232], [-4.764, 1.957, 8.232], [-1.588, -3.215, 8.232], [-4.764, -8.388, 8.232], [-7.941, -3.215, 8.232], [-6.353, -2.6, 9.11], [-6.354, 2.591, 9.102], [-3.176, -2.596, 9.116], [-6.352, -7.763, 9.105], [-3.176, -7.762, 9.1], [-6.353, -0.648, 9.083], [-6.353, 4.537, 9.149], [-3.165, -0.642, 9.128], [-6.35, -5.812, 9.158], [-3.188, -5.809, 9.134], [-6.344, -5.193, 11.051], [-6.361, 0.015, 10.923], [-3.196, -5.174, 11.011], [-3.159, -0.011, 10.997], [-6.353, 5.15, 11.036], [-6.352, -3.255, 10.941], [-6.362, 1.958, 10.94], [-3.178, -3.231, 10.955], [-3.174, 1.934, 10.938], [-3.176, -8.422, 10.916], [-4.783, -2.587, 11.859], [-4.767, 2.54, 11.866], [-1.59, -2.612, 11.919], [-4.746, -7.829, 11.861], [-7.944, -2.628, 11.863], [-4.786, -0.643, 11.772], [-7.937, -5.797, 11.992], [-1.588, -0.624, 12.026], [-4.766, -5.821, 12.06], [-7.93, -0.681, 11.768], [-6.846, 3.85, 14.002], [-3.634, 1.346, 14.009], [-2.81, -1.001, 13.978], [-2.033, -3.331, 14.169], [-6.034, 1.595, 13.988], [-5.145, -0.63, 13.707], [-4.347, -2.908, 14.182], [-3.67, -5.207, 13.95], [-2.807, -7.539, 14.112], [-7.66, -0.358, 13.666], [-6.717, -2.563, 14.109], [-5.943, -4.825, 14.017], [-5.186, -7.078, 14.07], [-1.258, 0.939, 13.888], [-8.314, -4.521, 13.771], [-4.436, 3.625, 13.99], [-1.592, -0.389, 15.934], [-4.734, 2.214, 15.97], [-3.997, -0.077, 15.888], [-3.125, -2.294, 16.059], [-7.091, 2.536, 16.012], [-6.375, 0.235, 15.874], [-5.523, -1.964, 16.01], [-4.768, -4.284, 16.011], [-3.955, -6.535, 15.994], [-2.392, -4.628, 16.026], [-7.916, -1.649, 15.964], [-7.165, -3.952, 15.959], [-6.354, -6.202, 15.968], [-2.362, 1.864, 15.965], [-3.18, -8.828, 15.965], [-5.553, 4.481, 15.909], [-6.773, 3.849, 18.03], [-3.597, 1.262, 18.03], [-2.803, -1.001, 18.03], [-2.009, -3.264, 18.03], [-5.979, 1.586, 18.03], [-5.185, -0.677, 18.03], [-4.391, -2.94, 18.03], [-3.597, -5.204, 18.03], [-2.803, -7.467, 18.03], [-7.567, -0.354, 18.03], [-6.773, -2.617, 18.03], [-5.979, -4.88, 18.03], [-5.185, -7.143, 18.03], [-1.215, 0.939, 18.03], [-8.361, -4.557, 18.03], [-4.391, 3.526, 18.03], [-1.479, -0.462, 20.034], [-4.656, 2.125, 20.034], [-3.862, -0.138, 20.034], [-3.068, -2.402, 20.034], [-7.038, 2.448, 20.034], [-6.244, 0.185, 20.034], [-5.45, -2.078, 20.034], [-4.656, -4.341, 20.034], [-3.862, -6.604, 20.034], [-2.273, -4.665, 20.034], [-7.832, -1.755, 20.034], [-7.038, -4.018, 20.034], [-6.244, -6.281, 20.034], [-2.273, 1.801, 20.034], [-3.068, -8.867, 20.034], [-5.45, 4.388, 20.034]]}, "notes_on_the_results": {"warnings": ["The ceramic's top, from which the height is taken, is at its highest N, and 0.22 Å above the bare face's. Of the atoms in its outer 1 Å, 3 of 10 N have risen by 0.16 to 0.22 Å, 5 of 10 Ga have risen by 0.25 to 0.31 Å and 1 of 10 Ga has sunk by 0.13 Å. The rest have kept their heights within 0.1 Å."]}, "run_times": ["search of a film's placings with PET-MAD (124 atoms): 98 s on 16 vCPUs (AMD EPYC).", "r²SCAN+rVV10 relaxation of a slab (124 atoms): 2,470 s on 60 vCPUs (Intel Xeon).", "r²SCAN+rVV10 relaxation of a slab, 4 runs (60 to 64 atoms): 72 to 3,407 s each on 16 vCPUs (AMD EPYC, Intel Xeon).", "r²SCAN+rVV10 levels of a slab (124 atoms): 277 s on 60 vCPUs (AMD EPYC)."]}